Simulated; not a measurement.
{"formula": "Nd4Si2O7S3", "space_group": "I4_1/amd", "property": "Bader charges", "method": {"name": "r²SCAN, with Bader's analysis of the density", "program": "our DFT code", "known_error": "In our tests on ten compounds of lanthanides with 4f in the core, our DFT code's charge on the lanthanide was 0.03 to 0.08 e higher than VASP's, and no other element's differed by more."}, "notes": ["Sites are numbered by element in the order of the structure's list, and are given only where an element's atoms differ by 0.05 e or more.", "A Bader charge is not an oxidation state: in a salt it's usually smaller, and in an alloy it also counts how the atoms share the space.", "Our own script averages the atoms' charges, and gives any maximum of the density on a bond between two like atoms of a non-metal or metalloid to those atoms.", "The remaining notes are on the crystal's structure and ground state.", "Nd is calculated as trivalent, with its 4f electrons held in the core, so their moment and levels are left out. Its PAW file is pslibrary's, regenerated with an added f projector that was set by agreement with VASP.", "The gap in r²SCAN is usually too narrow, but the 4f levels that are left out, above all Pr's and Tb's, can really lie inside a wide gap, and make the real one narrower still."], "structure": {"origin_choice": 2, "cell": {"a": 11.975, "c": 14.17}, "sites": [["Nd", "16g", 0.1714, 0.4214, 0.875], ["Nd", "16h", 0, 0.0126, 0.3423], ["Si", "16h", 0, 0.1257, 0.0973], ["O", "8e", 0, 0.25, 0.1452], ["O", "16h", 0, 0.0232, 0.1741], ["O", "32i", 0.1186, 0.1094, 0.0433], ["S", "4a", 0, 0.75, 0.125], ["S", "4b", 0, 0.25, 0.375], ["S", "16f", 0.3512, 0, 0]], "relaxed_in": "r²SCAN", "starting_structure": "a calculated one from the Materials Project"}, "values": {"mean_charges_e": {"Nd": 2.15, "Si": 3.31, "O": -1.61, "S": -1.32}, "charges_of_unlike_sites_e": {"O1": -1.71, "O2": -1.58, "O3": -1.6}, "mean_basin_volumes_Å3": {"Nd": 17.0, "Si": 2.8, "O": 13.8, "S": 27.9}}, "ground_state": {"method": "r²SCAN", "program": "our DFT code", "energy_above_hull_meV_per_atom": 0, "magnetic_order_without_4f_moments": "none"}, "run_times": {"this_property": ["Our DFT code, r²SCAN single point with Bader charges (64 atoms, 75 k-points): 63 s on 16 vCPUs (AMD EPYC)."]}}